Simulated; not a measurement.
{"title": "A matched pair for the selective deposition of P-doped Si: PCl₃, with no inhibitor, on bare SiGe and on SiO₂", "precursor": "PCl₃ [phosphorus trichloride]", "series": ["Selective deposition: PCl₃ [phosphorus trichloride], with no inhibitor, on two surfaces. The first is each member in turn, and the second is amorphous SiO₂ with 4.1 OH per nm²", "Selective deposition: each precursor, with no inhibitor, on two surfaces. The first is bare Si₀.₅Ge₀.₅(100), with buckled dimers (p(2×2)), and the second is amorphous SiO₂ with 4.1 OH per nm²"], "method": "Plane-wave PAW DFT, on periodic slabs. Learned potentials quenched any glass and proposed the poses and paths, and r²SCAN+rVV10 refined the lowest, so it gives the structures, bond lengths and charges. The other functionals' energies are single points on those structures, with hybrids only where the slab has a gap. A lower pose or path may exist, and only a few sorts of first reaction were searched.", "known_errors": "Such calculations failed our test of whether they predict a measured selectivity. A kinetic rule, which we fixed beforehand, turned their energies into a call of growth on one surface, on the other, or with no selectivity. It was right for 22 of 50 published cases (44%), where always saying “no selectivity” is right for 25. Of the 25 selective cases it got 6 and had 3 backwards, and it called 9 of the other 25 selective. Where all the functionals agreed it was right for 19 of 38. On 24 further cases it got 11, as does that same guess. This tests the slabs, the energies and that rule together, and says nothing of any one energy's accuracy. The simpler comparisons of rates that are given here weren't tested themselves, and neither they nor the methods' agreement should be read as a forecast of whether or where a film grows. Each surface is one small, ideal patch, which is taken to stay as it is. A rate is that of the most reactive site that was found, however scarce, so a face with few such sites can seem as reactive as one with many. Steps, grain boundaries, dirt, later reactions, the precursor's decomposition in the gas and the growth of nuclei are left out, so a ratio of first steps' rates isn't a film's selectivity. This method's transition states missed our check against measurements: r²SCAN+rVV10 put 18 of 19, mostly of small molecules on silicon and metals, lower against the gas than experiments do, and was off by 0.38 eV on average (76% of their mean size, or 3.7 decades in a rate at 250 °C), and rev-vdW-DF2 by 0.30 eV (59%). A second check judged r²SCAN+rVV10's mean errors by pass marks that we fixed beforehand. Its measurements are mostly of small molecules, and its desorptions mostly of weakly bound ones, near 200 K. The 55 free-energy barriers to desorption from metals were 22% off, mostly too high, which passes, but is no better than guessing one value for all (rev-vdW-DF2 was 30% off, mostly too low, and misses). Without Au and Ag r²SCAN+rVV10's error is 32%, which would miss. The 31 on bare oxides and graphite were 18% off, which passes (rev-vdW-DF2 was 29% off, and misses). The 20 prefactors of desorption were 1.5 decades off, mostly too high, which only just passes, but is no better than guessing one value for all. The 16 free-energy barriers to a first reaction on metals were 26% off, mostly too low, which misses (rev-vdW-DF2 was 26% off, mostly too low, and misses). The 14 free-energy barriers to a layer's decomposition on metals were 51% off, mostly too high, which misses, and is no better than guessing one value for all (rev-vdW-DF2 was 50% off, and misses). The worst was four times too high, in a perfect layer that left its fragments no free site, and 3 more layers gave no value. The 10 chances that a precursor reacts at a collision were 4.2 decades off, too high in 8, which misses, and is no better than guessing one value for all (rev-vdW-DF2 was 4.0 decades off, too high in 8, and misses). About half of those references are our estimates from the dose that saturates a face, whereas the calculation is for its best site. The 12 chances that H₂ or CH₄ reacts at a collision with a metal were 1.6 decades off, too high in 12, which passes (rev-vdW-DF2 was 1.0 decades off, too high in 10, and passes). The 43 full layers' densities were 27% off, which misses. On metals the outcome was right for 42 of 43 molecules that react on heating, and 18 of 27 that leave whole, which misses. Another 5 of its slowest cases hadn't ended. No rate was checked for a precursor of Mo, Ru or Hf, on a native oxide, or for any precursor on a layer. The SiO₂ slab isn't in its lowest form. The values here count from the slab as it was prepared, unless they say otherwise.", "definitions": "Energies are electronic ones, in eV, with no zero-point term. A binding energy, a top and a reaction energy count from the surface and the molecule apart, and are negative where they lie lower. A reaction's top is its highest saddle, or what stands in for one, and its products may lie higher still. Its barrier is that top above the whole molecule's bound state, as it's given. No barrier was searched between that state and the gas or a path's start, so the desorption barrier is taken as the binding's size. A reaction's values are those of the site where its path was followed, and its product may lie lower at another. A table of the fastest reaction's rates takes each method's own fastest at each temperature. A star marks what is bound to the surface, and ·H a molecule or ligand that has taken up a hydrogen.", "rates": {"about": "Rates are by transition-state theory, from each named method's energies on r²SCAN+rVV10's structures, with a value for each temperature. The spread is the range of the methods' logarithms. rev-vdW-DF2 and optB88-vdW are close kin, so their agreement shows little. Gases are ideal, with their translation, rigid rotation, symmetry number and spin. Calculated vibrations are r²SCAN+rVV10's harmonic ones, of the whole molecule and of the surface's light atoms that it engages. A small imaginary one counts as real, and any under 50 cm⁻¹ is raised to that. Every site is taken to cover 0.2 nm², to match the calculated one, to ignore its neighbours and to trap each molecule that strikes it while it's empty. Desorption follows from that by detailed balance. “At once” marks a constant over kT/h, about 10¹³ s⁻¹, where this theory fails and no spread is given. A reaction's rate is how fast an unreacted site is converted for good, if that were its only reaction. A product can fall back until its by-product leaves, or until a further step uses it up, which is assumed to take a second. Only the time that a site spends unreacted is counted, so a rate can exceed that step's. A reaction with no barrier, whose product lies below the bound molecule, is taken straight from the gas, with no wait as that molecule, so its rate is an upper limit. The rate includes the wait for a molecule, so it can't exceed the collisions, and methods that all reach that limit may still differ on the barrier. Tunnelling, other conformers and a weakly bound molecule's free gliding are left out, so the spread isn't the whole error. These are single steps on an ideal face, and not rates of growth.", "celsius": [400, 500, 600], "pressures_Pa": {"precursor": 10}}, "surfaces": {"bare SiGe": {"is": "bare Si₀.₅Ge₀.₅(100), with buckled dimers (p(2×2))", "note": "The alloy is one random arrangement, with each layer half Ge and every dimer Si–Ge, whereas Ge gathers at a real face.", "slab's_band_edges_from_the_vacuum_eV": {"r²SCAN+rVV10": {"highest_filled": -5.3, "lowest_empty": -4.73}, "HSE06-D3(BJ)": {"highest_filled": -5.44, "lowest_empty": -4.52}}}, "SiO₂": {"is": "amorphous SiO₂ with 4.1 OH per nm²", "note": "This is one patch of 1.5 nm² of one glass, whose sites differ from each other and from other patches'. It has strained small rings, and hollows about 5 Å deep.", "slab's_band_edges_from_the_vacuum_eV": {"r²SCAN+rVV10": {"highest_filled": -8.15, "lowest_empty": -1.93}, "HSE06-D3(BJ)": {"highest_filled": -9.09, "lowest_empty": -1.75}}}}, "precursor_on_the_clean_surfaces": {"bare SiGe": {"cell": "1.22 nm², 72 atoms before the gas, 2×2 k-points and 510 eV", "whole_molecule": {"held_by": "1 bond between its P and the face's Si", "shortest_distances_Å": {"its P to the face's Si": 2.28}, "binding_energy_eV": {"r²SCAN+rVV10": -1.12, "rev-vdW-DF2": -0.87, "optB88-vdW": -0.93, "HSE06-D3(BJ)": -1.28, "spread": "0.41 eV (37%)"}, "vibrations": "calculated", "desorption": {"log10_prefactor_per_second_at_500_C": 16.5, "log10_rate_constant_per_second": {"r²SCAN+rVV10": [9.4, 10.3, 11.0], "rev-vdW-DF2": [11.2, 11.9, 12.4], "optB88-vdW": [10.8, 11.5, 12.1], "HSE06-D3(BJ)": [8.2, 9.3, 10.1], "spread": [3.0, 2.6, 2.3]}}}, "fastest_reaction_by_r²SCAN+rVV10_at_500_C": {"equation": "PCl₃ → PCl₂* + Cl*", "doubts": ["Some of these results are doubtful; see the notes after them."], "sort": "scission of its P–Cl bond", "reaction_energy_eV": {"r²SCAN+rVV10": -2.87, "rev-vdW-DF2": -2.51, "optB88-vdW": -2.66, "HSE06-D3(BJ)": -3.05, "spread": "0.54 eV (19%)"}, "vibrations": "calculated", "notes_on_the_results": {"doubts": ["No barrier was found on the path to its product, so its rate is an upper limit."]}}, "log10_rate_of_the_fastest_reaction_per_site_per_second": {"r²SCAN+rVV10": [4.2, 4.2, 3.6], "rev-vdW-DF2": [4.2, 3.4, 1.7], "optB88-vdW": [4.2, 4.0, 2.6], "HSE06-D3(BJ)": [4.2, 4.2, 4.1], "spread": [0.0, 0.8, 2.4]}}, "SiO₂": {"cell": "1.45 nm², 101 atoms before the gas, 1×1 k-points and 540 eV", "whole_molecule": {"held_by": "no bond or hydrogen bond, going by distances", "shortest_distances_Å": {"its Cl to the face's H": 2.61}, "bader_charge_of_the_bound_molecule_e": 0.02, "binding_energy_eV": {"r²SCAN+rVV10": -0.63, "rev-vdW-DF2": -0.58, "optB88-vdW": -0.82, "HSE06-D3(BJ)": -0.75, "ωB97M-V": -0.67, "spread": "0.24 eV (38%)"}, "vibrations": "calculated", "desorption": {"log10_prefactor_per_second_at_500_C": 15.5, "log10_rate_constant_per_second": {"r²SCAN+rVV10": [12.0, 12.5, 12.8], "rev-vdW-DF2": [12.4, 12.8, 13.1], "optB88-vdW": [10.6, 11.2, 11.7], "HSE06-D3(BJ)": [11.1, 11.7, 12.1], "ωB97M-V": [11.7, 12.2, 12.6], "spread": [1.8, 1.6, 1.4]}}}, "fastest_reaction_by_r²SCAN+rVV10_at_500_C": {"equation": "O–H* + PCl₃ → O–PCl₂* + HCl", "sort": "exchange of its Cl with the face's O–H", "lengths_at_its_top_Å": {"O–H, parting": 0.97, "P–Cl, parting": 2.37, "H–Cl, forming": 2.66, "P–O, forming": 2.47}, "barrier_eV": {"r²SCAN+rVV10": 1.42, "rev-vdW-DF2": 1.31, "optB88-vdW": 1.42, "HSE06-D3(BJ)": 1.64, "ωB97M-V": 1.61, "spread": "0.33 eV (23%)"}, "top_eV": {"r²SCAN+rVV10": 0.79, "rev-vdW-DF2": 0.73, "optB88-vdW": 0.6, "HSE06-D3(BJ)": 0.89, "ωB97M-V": 0.94, "spread": "0.34 eV (43%)"}, "reaction_energy_with_the_by_product_in_the_gas_eV": {"r²SCAN+rVV10": -0.09, "rev-vdW-DF2": -0.04, "optB88-vdW": -0.13, "HSE06-D3(BJ)": -0.13, "ωB97M-V": -0.2, "spread": "0.16 eV"}, "desorption_barrier_of_the_by_product_eV": {"r²SCAN+rVV10": 0.39, "rev-vdW-DF2": 0.32, "optB88-vdW": 0.38, "HSE06-D3(BJ)": 0.36, "ωB97M-V": 0.32, "spread": "0.07 eV (18%)"}, "vibrations": "calculated", "log10_prefactor_per_second_at_500_C": 12.3}, "log10_rate_of_the_fastest_reaction_per_site_per_second": {"r²SCAN+rVV10": [-6.1, -5.2, -4.5], "rev-vdW-DF2": [-5.6, -4.8, -4.1], "optB88-vdW": [-4.6, -3.9, -3.3], "HSE06-D3(BJ)": [-6.8, -5.8, -5.0], "ωB97M-V": [-7.1, -6.1, -5.3], "spread": [2.5, 2.2, 2.0]}}}, "comparison": {"about": "These are calculated steps on ideal slabs, and no forecast of whether or where a film grows, even where the methods agree. A rule that we built on such steps called 22 of 50 published cases of selective deposition rightly (44%), where always saying “no selectivity” gets 25. What follows comes from the same states as the rates above. The precursor's uptake is how often an empty site gains it for at least a second. Where the bound molecule stays that long, every collision is assumed to count, less any that a calculated saddle before that state turns back. Otherwise it's the collisions times the chance of its likeliest reaction that leaves its central atom there. It has a range where a product can fall back or carry that atom off, or where the whole molecule, if it ignored its neighbours, would fill most sites but leaves within a second, as the further step that uses that state up takes a second or no time. Where r²SCAN+rVV10 has a by-product leave within that second, its calculated exit is the further step, and gives no range.", "log10_of_the_precursor's_uptake_on_bare SiGe_over_that_on_SiO₂": {"r²SCAN+rVV10": [10.3, 9.4, 8.1], "rev-vdW-DF2": [9.8, 8.2, "5.9 to 8.3"], "optB88-vdW": [8.8, 7.9, "5.9 to 7.5"], "HSE06-D3(BJ)": [11.0, 10.0, 9.1], "spread": [2.2, 2.1, 3.2]}, "at_500_C": "By r²SCAN+rVV10, on bare SiGe the precursor is taken up by reacting (PCl₃ → PCl₂* + Cl*), at about 10^4 s⁻¹. On bare SiGe DFT didn't search for a barrier on the way to that path's start, so the rate may be too high. On SiO₂ the precursor is taken up by reacting (O–H* + PCl₃ → O–PCl₂* + HCl), at about 10^-5 s⁻¹. Its calculated uptake is at least tenfold faster on bare SiGe by all 4 methods."}, "run_times": {"about": "Measured hours of all the calculations that this pair draws on, most of which other records share. A card is a GPU.", "programs": ["dft", "dft", "PET-MAD-S 1.6.0", "simple-dftd3 1.7"], "r²SCAN+rVV10": {"core_hours": 69.17}, "rev-vdW-DF2": {"core_hours": 4.32}, "optB88-vdW": {"core_hours": 3.74}, "HSE06-D3(BJ)": {"core_hours": 14.32}, "ωB97M-V": {"core_hours": 23.7, "card_hours": 0.01}, "searches, and other runs": {"core_hours": 39.95, "card_hours": 0.07}}}